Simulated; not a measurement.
{"formula": "Ba2NiMoO6", "space_group": "Fm-3m", "property": "barrier to an ion's migration", "of": {"ion": "Ba", "charge": 2, "mechanism": "vacancy", "path": "the easiest"}, "method": {"name": "r²SCAN+U (U = 2.4 eV on Ni and 2.7 eV on Mo) in a supercell, on paths from nudged elastic bands in the learned potential PET-OMat", "program": "The DFT code, with UPET 0.3.1 and ASE 3.30 for the paths", "known_error": ""}, "notes": ["The barrier is the least energy, above the lowest form of one isolated vacancy, at which the hops that were found join into an endless path. The energy to make the vacancy, its binding to other defects, and zero-point motion are left out.", "The supercell has 80 atoms and repeats every 11.4 Å, with the crystal's lattice held. The vacancy is made by removing Ba²⁺, against a uniform background charge, so no polaron goes with it.", "The potential's own figures and the size corrections come from structures that the learned potential PET-OMat relaxed and DFT didn't. The potential was trained on PBE, and has no notion of charge.", "Each energy has its own size correction, for the strain between the defect and its periodic copies, which the potential finds in a cell of 320 atoms. By a sum over point charges, the charge's interaction with its copies makes the barrier too high by about 0.8 eV divided by the static permittivity, which wasn't calculated.", "Fixed settings of the search for hops, unless a run says otherwise: BFGS relaxes the defect's forms to 0.015 eV/Å or for 150 steps, whichever comes first. Each hop is first relaxed halfway along, in up to 5 of the roomiest ways past the atoms in between. Only hops that may bear on a barrier, and a few more, get a band, by one of those ways. Another way gets one only if its middle lies below that band's top, so a lower way can be missed. A band starts with 5 to 9 images between its ends, and has springs of 1 eV/Å² and the improved tangent. FIRE moves it to 0.3 eV/Å or for 25 steps, and then, with its top image climbing and looser limits for the others, to 0.04 eV/Å or for 80 steps. A band that passes a resting place is split there. A top image that hasn't settled is then moved on its own, by BFGS. A hop is given up if its ends relax to other places, if over 0.12 eV/Å is left on its top image, or if an atom jumps over 2.2 Å between images. In a larger cell BFGS relaxes each form and saddle to 0.01 eV/Å or for 110 steps, with a saddle kept from moving along its unstable mode, or along its band if none is found. It counts as lost there if its fastest atom's distance to one of its 4 nearest neighbours changes by over 0.3 Å. Any band still running 120 minutes into the search is stopped, and so is any relaxation at 180 minutes.", "Fixed settings of the denser bands in PET-OMat: up to 12 hops that still have no saddle, and may decide the easiest path or the barrier that was asked for, get such bands from two starts, and keep the lower. Those have 7 to 35 images between their ends, whatever number the run has set, and springs of 5 eV/Å². FIRE moves them whole for up to 250 steps, and only then do their top images climb, by BFGS. They are given up 220 minutes into the search, and in this potential the search's other two limits on time are 180 minutes longer than usual.", "Fixed settings of DFT's correction of a hop: it takes up to 10 quasi-Newton steps, which start from the potential's force constants and move no atom over 0.2 Å. They end once the next is predicted to change the energy by under 0.02 eV, or 0.06 after the last that is allowed, and that change is added. A saddle whose first forces reach 0.15 eV/Å (rms) is also tested by a step off it, if any step is left.", "The remaining notes are on the crystal's structure and ground state.", "In our tests on oxides of divalent Mn or Ni, the gap in r²SCAN with a U was mostly too narrow, by up to 1.8 eV.", "r²SCAN+U can choose the wrong magnetic order, or give one to a crystal that really has none."], "values": {"barrier_eV": 4.29, "path_crosses_the_crystal": "in all three directions", "hops_calculated_in_DFT": [{"between": "two Ba sites", "length_Å": 4.03, "direction": "along ⟨100⟩", "saddle_above_the_lowest_form_eV": 4.29}], "neighbours_of_the_moving_ion": {"at_the_limiting_saddle": "4 O at 2.38 Å and 2 Ni at 3.01 Å", "nearest_other_atom_there": "Mo at 3.14 Å", "nearest_O_there_had_they_not_moved": "2.02 Å", "nearest_O_when_it_is_on_its_lattice_site": "12 at 2.85 Å"}, "size_correction_in_the_barrier_eV": -0.19, "by_the_learned_potential_alone": {"barrier_eV": 4.5, "energies_along_the_limiting_hop_without_size_correction_eV": [0.0, 0.56, 1.97, 3.7, 4.69, 3.88, 2.17, 0.63, 0.01], "limiting_hop_bows_by_Å": 0.0}}, "structure": {"cell": {"a": 8.068}, "sites": [["Ba", "8c", 0.25, 0.25, 0.25], ["Ni", "4a", 0, 0, 0], ["Mo", "4b", 0.5, 0.5, 0.5], ["O", "24e", 0.2613, 0, 0]], "relaxed_in": "r²SCAN+U (U = 2.4 eV on Ni and 2.7 eV on Mo)", "starting_structure": "a measured one from the Crystallography Open Database"}, "ground_state": {"method": "r²SCAN+U", "program": "dft", "energy_above_hull_meV_per_atom": 0, "magnetic_order": "antiferromagnetic"}, "notes_on_the_results": {"notes": ["For the vacancy, DFT's energy is that of a structure which the potential relaxed and DFT didn't, since DFT's forces on it were already small.", "The supercell's net moment is 0.0 μB with the vacancy at rest, and 0.0 at the saddle. Each was started from one pattern of spins, and other states of the spins or orbitals, which weren't searched, could shift the barrier.", "On the potential's vacancy and saddle, r²SCAN+U found forces of 0.09 eV/Å (rms). Relaxing the saddle in r²SCAN+U moved atoms by up to 0.02 Å. That took 1 step for the saddle.", "The potential's own barrier is rough, as any over 3 eV is, since a potential learns few cells that are so squeezed. To the potential this lattice is squeezed, with a mean pressure of 4.5 GPa, which can shift its own values. PET-OMat learned the oxides and fluorides of Mo and Ni with a Hubbard U. PET-OMat takes no spins as input, and learned mostly from parallel ones.", "In the supercell the potential has 4.69 eV for the saddle that limits its own easiest path, and on the same structures, with no atom moved, a second potential, MACE-MPA-0, has 4.31 eV.", "The search follows a limited number of forms and hops, and can miss a lower path. Of 2 candidate hops, 1 was followed to a saddle. The search dropped 1 of the 2 beforehand, for lying over about 5 eV halfway or for sliding to another resting place."]}, "run_times": {"this_property": ["The learned potential PET-OMat, relaxations and nudged elastic bands for a vacancy's hops, then single points of the smaller cell in MACE-MPA-0 (79 atoms, at least 1 path, minima and saddles relaxed again with 319 atoms): 2.3 min on 16 vCPUs (AMD EPYC).", "The learned potential PET-OMat, finite-difference Hessian to precondition DFT's steps, 2 runs (79 atoms): 62 to 63 s each on 4 vCPUs (AMD EPYC).", "r²SCAN+U single point, 3 runs (79 atoms, 1 k-point, spin-polarised, charged cell): 57 to 66 s each on 4 vCPUs (AMD EPYC), summing to 3.1 min.", "Together these used 58 vCPU-minutes."]}}